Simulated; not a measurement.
{"formula": "Ce2SnO2", "space_group": "I4/mmm", "property": "plasma frequency and Fermi velocity", "method": {"name": "r²SCAN", "program": "The DFT code and BoltzTraP2 26.3.1", "known_error": "In our tests on 28 metals, its plasma frequencies missed the measured ones by 13% in the median and were mostly too high, most of all in the magnets Fe and FeSn, at 1.7 and 2.6 times the measured."}, "notes": ["BoltzTraP2 interpolated the bands from 525 irreducible k-points. The sums over the Fermi surface are at 300 K, without spin–orbit coupling. The plasma frequency is Drude's, unscreened. All electrons are taken to have one mean free path λ, which isn't calculated. Correlations that make electrons heavier are left out.", "These are the figures of the magnetic order that is given, and can change much with that order.", "Where Ce's 4f states lie at the Fermi level, their correlation can make the real velocity and plasma frequency far lower.", "The remaining notes are on the crystal's structure and ground state.", "r²SCAN leaves the 4f electron of trivalent Ce at the Fermi level, which can make an insulator a metal. A partly filled 4f shell has several states in r²SCAN, and a calculation can end in one that is up to 0.1 eV per atom above the lowest.", "Without a U, r²SCAN can turn an insulating oxide or halide with moments into a metal.", "r²SCAN can give a metal moments that are too large, or that the real one lacks, and can choose the wrong order."], "structure": {"cell": {"a": 3.964, "c": 13.681}, "sites": [["Ce", "4e", 0, 0, 0.3387], ["Sn", "2a", 0, 0, 0], ["O", "4d", 0, 0.5, 0.25]], "relaxed_in": "r²SCAN", "starting_structure": "a calculated one, made by putting other elements into a structure from the Materials Project or the Crystallography Open Database and relaxing it with the learned potential PET-OMat"}, "values": {"plasma_frequency_eV": 2.46, "rms_fermi_velocity_1e5_m_per_s": 3.16, "resistivity_times_mean_free_path_1e-16_ohm_m2": 34.8, "lowest_plasma_frequency_eV": 0.54, "highest_plasma_frequency_eV": 2.99, "resistivity_times_mean_free_path_along_best_axis_1e-16_ohm_m2": 24.3, "resistivity_times_mean_free_path_along_worst_axis_1e-16_ohm_m2": 273}, "ground_state": {"method": "r²SCAN", "program": "dft", "energy_above_hull_meV_per_atom": 0, "magnetic_order": "antiferromagnetic"}, "notes_on_the_results": {"notes": ["The plasma frequency is 2.99 eV in the ab plane and 0.54 along c, with a root mean square of 2.46. On their own k-mesh, these sums have 0.50 states per eV and atom at the Fermi level.", "The resistivity times λ is 24.3 × 10⁻¹⁶ Ω m² in the ab plane and 273 along c, with a harmonic mean of 34.8."]}, "run_times": {"this_property": ["r²SCAN single point with band energies (5 atoms, 800 k-points, bands at 87 k-points, spin-polarised): 4.1 min on 4 vCPUs (Intel Xeon).", "r²SCAN single point with band energies, 4 runs (5 atoms, 800 k-points, spin-polarised): from 36 s (bands at 180 k-points) to 78 s (bands at 525 k-points) on 16 vCPUs, summing to 3.4 min.", "BoltzTraP2, band interpolation and Boltzmann transport, 3 runs (5 atoms, 8 bands): from 5 s (87 irreducible k-points) to 10 s (525 irreducible k-points) on 4 vCPUs (AMD EPYC), summing to 21 s.", "Together these used 72 vCPU-minutes."]}}